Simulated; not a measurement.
{"formula": "KTlO", "space_group": "C2/m", "property": "relaxed structure and formation energy", "method": {"name": "r²SCAN", "program": "our DFT code", "known_error": "On layered and molecular crystals in our tests, it missed measured formation enthalpies by 0.09 eV per atom on average, and without dispersion forces made volumes 4% too large. Its competing phases and elements may have used one too. Put on one zero, their energies agreed within 0.13 meV per atom in nine of ten, but about one magnetic run in fifty ended in another state."}, "notes": ["The values with spin–orbit coupling rest on a further run, with no atom moved. All the others leave it out. In our tests on six compounds, our DFT code and VASP differed by 0.01 eV per atom on average in the coupling's effect on the formation energy.", "The hull is built from a list of measured and predicted phases of these elements, in the same method. Most of those were relaxed by a learned potential and then loosely by DFT, which in a few left the potential's cell as it was.", "Without spin–orbit coupling, which lowers free atoms of Tl, Pb, Bi and Po, the cohesive energy is too high.", "The formation energy is relative to bcc K, hcp Tl and O₂ molecules.", "The gap in r²SCAN is typically 20 to 30% too narrow, by our tests."], "structure": {"cell": {"a": 12.985, "b": 3.622, "c": 6.254, "beta": 106.86}, "sites": [["K", "4i", 0.1299, 0, 0.3473], ["Tl", "4i", 0.3621, 0, 0.1519], ["O", "4i", 0.2503, 0, 0.7837]], "relaxed_in": "r²SCAN", "before_relaxation": {"source": "a measured one from the Crystallography Open Database", "space_group": "C2/m", "cell": {"a": 12.87, "b": 3.621, "c": 6.286, "beta": 106.5}, "sites": [["K", "4i", 0.128, 0, 0.346], ["Tl", "4i", 0.362, 0, 0.149], ["O", "4i", 0.252, 0, 0.76]]}}, "values": {"formation_energy_eV_per_atom": -1.102, "energy_above_hull_meV_per_atom": 0, "cohesive_energy_eV_per_atom": 3.03, "band_gap_eV": 1.5, "gap_is_direct": false, "least_direct_gap_eV": 2.09, "density_g_per_cm3": 6.12, "volume_Å3_per_atom": 23.45, "magnetic_order": "none", "formation_energy_with_spin_orbit_eV_per_atom": -1.08, "band_gap_with_spin_orbit_eV": 1.48, "least_direct_gap_with_spin_orbit_eV": 2.08, "dimensions_of_bonding": 2, "is_polar": false, "nearest_neighbours_Å": {"Tl–O": 2.34, "K–O": 2.67}, "neighbours": {"K": "3 O (2 at 2.67 and 1 at 2.72 Å) [KO₃, with angles of 86 and 95°]", "Tl": "3 O (1 at 2.34 and 2 at 2.43 Å) [TlO₃ trigonal pyramid]", "O": "3 Tl (1 at 2.34 and 2 at 2.43 Å) and 3 K (2 at 2.67 and 1 at 2.72 Å) [OTl₃K₃ octahedron, angles 85 to 96°]"}, "shortest_distances_of_other_pairs_Å": {"Tl–Tl": 3.49, "K–Tl": 3.57, "K–K": 3.62}, "lowest_mixture_of_other_formulas": [{"formula": "K3TlO2", "space_group": "Pnma", "share_of_atoms": 0.588, "formation_energy_eV_per_atom": -1.161, "structure_is_by_analogy": true}, {"formula": "K2Tl12O7", "space_group": "P-3", "share_of_atoms": 0.412, "formation_energy_eV_per_atom": -0.792, "structure_is_by_analogy": true}], "energy_above_that_mixture_meV_per_atom": -94}, "measured": ["Measured at an unlisted temperature: a = 12.870 Å, b = 3.621 Å, c = 6.286 Å and β = 106.50° (Sabrowsky, Zeitschrift für anorganische und allgemeine Chemie 438, 213, 1978; COD 1528008). The relaxed volume is 0.2% larger. In the measured cell, the relaxed fractional coordinates put every atom within 0.16 Å of its measured place. One Tl atom's 3 nearest O in the measured crystal lie at a mean of 2.48 Å, and in the relaxed one the same atoms lie at a mean of 2.40 Å. One K atom's 3 nearest O in the measured crystal lie at a mean of 2.60 Å, and in the relaxed one the same atoms lie at a mean of 2.69 Å. Either the calculation or the measurement may be at fault, since published coordinates are often much less sure than the cell.", "Measured: volume 23.41 Å³/atom (diffraction)."], "notes_on_the_results": {"notes": ["DFT reaches this structure both by itself and after a learned potential has taken the relaxation's first steps. No distortion of lower symmetry was looked for, except any that an order of spins or orbitals brings, so the crystal may be unstable against one.", "Through its 3 O, Tl shares edges with 2 Tl, and corners with 2 Tl (Tl–O–Tl 96°). That count leaves out K.", "The strongest bonds, judged by their lengths, form layers, and the shortest contact between those is K–Tl at 3.79 Å.", "Learned potentials relaxed some other structures of this formula and put them higher, and DFT didn't calculate them. The nearest is in space group P6_3mc, and is estimated to lie about 85 meV per atom higher.", "The relaxed crystal is itself among the listed phases, one from the Materials Project, and the Materials Project or the COD lists a sample in its space group.", "No moments survive from a start with parallel spins.", "The band gap is indirect, from a point near k = (0, 0.35, 0) to a point near k = (0.77, 0, 0.33). The least direct gap lies at a point near k = (1.17, 0, −0.33). Here k is in the reciprocal axes of the conventional cell."]}, "run_times": {"relaxation_and_ground_state": ["Our DFT code, r²SCAN single point, 4 runs (6 atoms): from 5 s (48 k-points) to 10 s (288 k-points) on 4 vCPUs (AMD EPYC), summing to 35 s.", "Our DFT code, r²SCAN relaxation, 2 runs (6 atoms): 8 s (48 k-points, 5 steps) and 10 s (80 k-points, 6 steps) on 4 vCPUs (AMD EPYC).", "Our DFT code, r²SCAN single point with band energies, 2 runs (6 atoms, 80 k-points): 7 s (bands at 40 k-points) and 12 s (bands at 143 k-points) on 4 vCPUs (AMD EPYC).", "Our DFT code, r²SCAN+SOC single point with band energies (6 atoms, 48 k-points, bands at 14 k-points): 10 s on 4 vCPUs (AMD EPYC).", "Together these used 5.5 vCPU-minutes."]}}